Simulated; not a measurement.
{"formula": "Y3Co", "space_group": "Pnma", "property": "magnetic ground state among collinear orders", "method": {"name": "r²SCAN", "program": "dft", "known_error": "On metals of V to Ni other than oxides and halides in our tests, it told rightly whether a magnet has a net moment or is an antiferromagnet in 82 of 96, made strong magnets' net moments 14% too large on average, and gave moments to 13 of 22 that have no magnetic order."}, "notes": ["The moments are spins alone, and a site's is that within a sphere whose radius is about 0.4 of its atom's shortest bond.", "A label such as Y2 counts that element's sites, in the structure's order.", "r²SCAN puts the magnetic metals Cr, Fe and Co too low in energy beside many of their compounds, so one that has been made can seem unstable, most of all where that element is among its competing phases.", "r²SCAN can give a metal moments that are too large, or that the real one lacks, and can choose the wrong order."], "caution": "Some of these results are doubtful; see the notes after them.", "structure": {"cell": {"a": 6.985, "b": 9.527, "c": 6.349}, "sites": [["Y", "4c", 0.0446, 0.25, 0.1392], ["Y", "8d", 0.1747, 0.0687, 0.6785], ["Co", "4c", 0.3882, 0.25, 0.957]], "relaxed_in": "r²SCAN", "starting_structure": "a calculated one from the Materials Project"}, "values": {"magnetic_order": "antiferromagnetic", "kind_of_order_is_decided_in_this_method": true, "net_moment_μB_per_formula_unit": 0.0, "site_moments_μB": {"Y2": [0.04, -0.04], "Co": [0.99, -0.99]}, "list_of_orders": [{"order": "the ground state's order (spins opposed in all of the Co–Co pairs at 4.37 Å and all at 5.02 Å)", "energy_meV_per_magnetic_atom": -11.8}, {"order": "spins opposed in all of the Co–Co pairs at 4.37 Å and none at 5.02 Å (0.7 μB on Co)", "energy_meV_per_magnetic_atom": -7.8}, {"order": "spins opposed in all of the Co–Co pairs at 4.37 Å and half at 5.02 Å (0.7 μB on Co)", "energy_meV_per_magnetic_atom": -7.7}, {"order": "spins opposed in half of the Co–Co pairs at 4.37 Å and half at 5.02 Å (0.7 μB on Co)", "energy_meV_per_magnetic_atom": -5.0}, {"order": "parallel spins (0.3 μB on Co)", "energy_meV_per_magnetic_atom": 0}]}, "ground_state": {"method": "r²SCAN", "program": "dft", "energy_above_hull_meV_per_atom": 28}, "notes_on_the_results": {"notes": ["By their coarse meshes of k-points, the list's energies can be several meV off.", "Another structure of this formula, one from the Materials Project in space group P2_12_12_1, lies 8 meV per atom below the crystal.", "Spins are opposed in all of the Co–Co pairs at 4.37 Å and in all at 5.04 Å. The spins form alternating (011) layers, 2.2 to 3.1 Å apart.", "This is the lowest state found from 15 collinear starts. The list's distances and energies, per Co, are from rougher runs with fewer k-points, on the structure relaxed from parallel spins. With the two compared states relaxed and with the full k-points, this state lies 18.8 meV per Co below parallel spins. The list leaves out further states, from −3.5 up."]}}